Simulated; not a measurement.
{"material": "amorphous Al₃₉Hf₃₇Zr₂₄ oxide", "nominal_atomic_percent": {"Al": 13.9, "Hf": 13.19, "O": 64.35, "Zr": 8.56}, "how_its_cells_were_made": "The learned potential PET-MAD-S 1.6 cooled 6 melts of about 100 atoms (starting temperature 4200 to 4500 K) at 92 to 98 K/ps, with its pressure corrected to DFT's, to 45% of their starting temperature, and then to 300 K in a few ps. VASP, in r²SCAN+rVV10 without spin, then relaxed each glass's atoms and volume at 0 K. Springs kept the hot anions from pairing. So fast a quench leaves more disorder than a real glass has, and the composition may really crystallise or unmix.", "cell": "Number 2 of 6. One cell's values scatter about the glass's.", "atoms_in_the_cell": {"Al": 14, "Hf": 13, "O": 63, "Zr": 8}, "structure": {"method": "A learned potential's quench, last relaxed in r²SCAN+rVV10 by our DFT code.", "cubic_cell_side_angstrom": 10.325, "positions_angstrom": {"Al": [[8.65, 0.05, 1.03], [3.76, 8.91, 2.89], [0.19, 5.53, 3.96], [1.88, 6.66, 1.71], [1.53, 9.76, 5.6], [8.01, 5.81, 5.56], [1.93, 3.2, 4.21], [9.75, 5.16, 8.52], [1.31, 4.73, 6.68], [5.08, 3.03, 9.16], [3.79, 0.65, 4.68], [2.36, 4.67, 9.65], [10.07, 7.52, 6.8], [2.24, 2.35, 7.44]], "Hf": [[2.27, 7.89, 8.64], [8.65, 3.21, 3.22], [9.08, 8.11, 3.59], [5.69, 1.46, 1.97], [5.34, 0.68, 7.42], [5.33, 3.76, 4.99], [4.18, 4.16, 1.79], [0.33, 0.13, 8.36], [6.15, 6.9, 2.74], [8.73, 0.37, 5.44], [6.24, 8.88, 5.36], [7.8, 8.07, 8.31], [1.08, 0.41, 2.66]], "O": [[4.2, 8.46, 8.92], [9.22, 1.16, 7.27], [2.91, 7.24, 2.96], [2.59, 9.89, 1.74], [2.53, 5.12, 1.23], [3.45, 4.01, 3.77], [9.89, 8.42, 8.79], [4.5, 2.04, 5.58], [1.64, 5.54, 5.06], [8.57, 3.92, 1.28], [2.2, 1.48, 3.96], [9.85, 9.27, 1.89], [1.07, 8.73, 6.92], [3.22, 6.17, 9.22], [7.76, 9.56, 3.97], [8.69, 8.88, 6.53], [8.77, 6.16, 9.71], [6.35, 7.05, 9.43], [4.51, 5.12, 6.23], [6.55, 9.73, 8.42], [6.0, 3.03, 0.45], [5.77, 5.49, 1.32], [4.92, 7.95, 4.16], [0.56, 4.48, 9.84], [6.51, 2.87, 3.29], [1.2, 1.95, 8.97], [6.22, 7.58, 6.87], [8.54, 3.71, 9.01], [0.26, 6.62, 2.48], [5.29, 5.43, 3.76], [1.28, 1.86, 1.24], [2.37, 4.1, 7.96], [1.97, 9.84, 9.38], [8.06, 7.2, 2.04], [3.29, 7.26, 6.72], [6.95, 0.12, 1.31], [5.05, 8.25, 1.68], [1.7, 0.74, 6.76], [0.47, 3.8, 3.37], [8.6, 6.39, 7.18], [9.3, 1.48, 2.21], [0.09, 9.88, 4.47], [6.36, 2.35, 7.97], [1.72, 3.14, 5.91], [4.85, 0.13, 3.33], [9.89, 4.18, 6.97], [8.73, 2.31, 5.03], [6.81, 0.5, 5.98], [9.43, 0.84, 9.97], [4.5, 9.85, 6.03], [7.07, 4.32, 5.96], [3.85, 2.19, 1.9], [8.03, 8.8, 10.31], [3.82, 1.78, 8.31], [9.99, 7.05, 5.04], [0.78, 6.26, 7.71], [1.34, 7.44, 0.22], [3.57, 3.42, 10.14], [4.77, 0.52, 0.12], [7.36, 7.15, 4.54], [8.78, 5.04, 4.14], [2.67, 9.46, 4.34], [5.67, 4.68, 8.79]], "Zr": [[7.11, 4.89, 10.26], [2.84, 1.18, 0.05], [5.77, 9.06, 10.28], [10.0, 2.75, 0.23], [9.63, 7.57, 0.52], [3.54, 6.4, 4.92], [8.21, 2.94, 7.12], [4.86, 6.45, 8.0]]}}, "density": {"method": "The volume that VASP's r²SCAN+rVV10 gave after the learned potential's quench.", "known_error": "It was 4% from the measured density (root mean square) in 45 oxide glasses and dense films.", "g_per_cm3": 6.69}, "thermal_conductivity": {"method": "Calculated by the harmonic theory of Allen and Feldman, in r²SCAN+rVV10 without spin, by our plane-wave PAW DFT code. That relaxed the cell's atoms again at its volume, to 0.003 eV/Å, and found its force constants by perturbation theory, at 500 eV and Γ. They were interpolated to 4×4×4 wavevectors, with the long-ranged forces of the Born charges. A mode's diffusivity sums its couplings to the others by the heat flux, and we gave that sum's delta function a Gaussian's standard deviation of 1.3 meV, which is four spacings of the lower half of the modes. The modes have Bose–Einstein statistics, and the structure is frozen at every temperature. Anharmonicity, the long free paths of sound waves, any electrons' heat and a film's interfaces are left out.", "known_error": "It usually reads low, and it failed its check on films. For about 55 bulk oxide glasses at room temperature, it gave a median 0.8 of the measured value, and 0.65 to 1.1 for eight in ten. About a quarter of those were measured as diffusivities, which we multiplied by our own heat capacities. For 19 oxide and nitride films the median was 0.8 too, but that range was 0.5 to 1.6, and it predicted the changes between one laboratory's films no better than assuming none. In–Zn and In–Ga–Zn oxides read 0.45 to 0.75, and no oxide of Hf or Zr could be checked. Other temperatures are nearly unchecked, and the cold values can be much lower still, as Si₃N₄'s was at 100 K.", "at_300_k_w_per_m_k": 0.998, "along_x_y_and_z_at_300_k_w_per_m_k": [0.961, 1.05, 0.981], "by_temperature_w_per_m_k": {"100 K": 0.407, "150 K": 0.618, "200 K": 0.785, "250 K": 0.909, "300 K": 0.998, "400 K": 1.11, "500 K": 1.17, "600 K": 1.21}}, "dielectric_response": {"method": "Perturbation theory in r²SCAN+rVV10 by our DFT code, on a shifted 2×2×2 mesh, with the ions' part from the harmonic modes at Γ. One soft mode can dominate that part in a cell.", "known_error": "These weren't themselves checked against measurements. In 356 oxide cells both constants were a median 2% above those of a method in VASP, whose static constant erred by about 25% against measured oxides. That one was 1.6 to 1.8 times too high for five of nine films with much La or Zr, and only 0.4 to 0.6 of the four highest measured constants, those of Nb₂O₅, SrTa₂O₆, LaLuO₃ and a bismuth borate.", "electronic_dielectric_constant": 4.07, "static_dielectric_constant": 18.5, "mean_born_charges_e": {"Al": 3.05, "Hf": 4.86, "O": -2.33, "Zr": 5.12}}, "run_times": ["r²SCAN+rVV10 relaxation, perturbation theory with a field and Allen–Feldman sums in our DFT code (98 atoms): 542 s on 16 vCPUs (AMD EPYC)."]}